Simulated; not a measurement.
{"formula": "La3Pd3Cu2", "space_group": "Cmcm", "property": "relaxed structure and formation energy", "method": {"name": "r²SCAN", "program": "dft", "known_error": "On alloys and other crystals with few anions or none in our tests, it missed measured formation enthalpies by 0.05 eV per atom and volumes by 1.5% on average. Its competing phases and elements may have used any of our builds. Put on one zero, their energies agreed within 0.13 meV per atom in nine of ten, but about one magnetic run in fifty ended in another state."}, "notes": ["A learned potential took the relaxation's first steps, and DFT finished it. No distortion of lower symmetry was looked for, except any that an order of spins or orbitals brings, so the crystal may be unstable against one.", "The hull is built from a list of measured and predicted phases of these elements, in the same method. Most of those were relaxed by a learned potential and then loosely by DFT, which in a few left the potential's cell as it was.", "In our tests the cohesive energies of 22 transition metals missed by 0.4 eV per atom on average, and a compound carries its elements' errors in proportion.", "The states at the Fermi level are averaged over about 0.1 eV.", "A label such as La1 counts that element's sites, in the structure's order.", "The formation energy is relative to double hcp La, fcc Pd (ferromagnetic in r²SCAN, unlike the real metal; the moments lower that metal by about 10 meV per Pd atom) and fcc Cu.", "Our list of phases has no other structure of this formula, so none was compared."], "structure": {"cell": {"a": 4.355, "b": 10.923, "c": 15.083}, "sites": [["La", "4c", 0, 0.12, 0.25], ["La", "8f", 0, 0.3938, 0.0977], ["Pd", "4c", 0, 0.8336, 0.25], ["Pd", "8f", 0, 0.1084, 0.0461], ["Cu", "8f", 0, 0.3045, 0.6075]], "relaxed_in": "r²SCAN", "before_relaxation": {"source": "a calculated one from the Alexandria database", "space_group": "Cmcm", "cell": {"a": 4.362, "b": 11.044, "c": 15.064}, "sites": [["La", "4c", 0, 0.1283, 0.25], ["La", "8f", 0, 0.4003, 0.0995], ["Pd", "4c", 0, 0.8419, 0.25], ["Pd", "8f", 0, 0.1098, 0.0448], ["Cu", "8f", 0, 0.2968, 0.6046]]}}, "values": {"formation_energy_eV_per_atom": -0.607, "energy_above_hull_meV_per_atom": 41, "cohesive_energy_eV_per_atom": 4.59, "band_gap_eV": 0.0, "states_at_fermi_level_per_eV_per_atom": 0.54, "unenhanced_sommerfeld_coefficient_mJ_per_K2_per_mol_of_atoms": 1.27, "density_g_per_cm3": 7.99, "volume_Å3_per_atom": 22.42, "magnetic_order": "none", "dimensions_of_bonding": 3, "is_polar": false, "nearest_neighbours_Å": {"Pd–Cu": 2.55, "La–Pd": 3.07}, "neighbours": {"La1": "5 Pd (2 at 3.08, 1 at 3.13 and 2 at 3.19 Å), 4 Cu at 3.17 Å and 6 La (2 at 3.77 and 4 at 4.02 Å)", "La2": "7 Pd at 3.07 to 3.29 Å, 4 Cu (2 at 3.07, 1 at 3.24 and 1 at 3.30 Å) and 4 La (1 at 3.75, 1 at 3.77 and 2 at 4.02 Å)", "Pd1": "2 Cu at 2.63 Å (110° apart) and 7 La (1 at 3.13, 2 at 3.19 and 4 at 3.23 Å)", "Pd2": "3 Cu (2 at 2.55 and 1 at 3.16 Å), 1 Pd at 2.75 Å and 6 La at 3.07 to 3.29 Å", "Cu": "4 Pd (2 at 2.55, 1 at 2.63 and 1 at 3.16 Å) and 6 La at 3.07 to 3.30 Å"}, "lowest_mixture_of_other_formulas": [{"formula": "LaPd", "space_group": "Cmcm", "share_of_atoms": 0.625, "formation_energy_eV_per_atom": -0.844, "structure_is_from": "the Materials Project"}, {"formula": "LaPdCu4", "space_group": "Cmmm", "share_of_atoms": 0.375, "formation_energy_eV_per_atom": -0.319, "structure_is_from": "our own calculations"}], "energy_above_that_mixture_meV_per_atom": 41}, "notes_on_the_results": {"notes": ["No lower state came from starting with parallel or opposed spins."]}, "run_times": {"relaxation_and_ground_state": ["The learned potential PET-MAD, first guess at the structure, which DFT may not use (16 atoms): 17 s on 4 vCPUs (Intel Xeon).", "r²SCAN single point, 2 runs (16 atoms): 24 s (96 k-points, light settings) and 1.8 min (40 k-points, spin-polarised) on 4 vCPUs.", "r²SCAN single point, 9 runs: from 17 s to 53 s (both of those: 16 atoms, 96 k-points, spin-polarised, light settings) on 16 vCPUs (AMD EPYC), summing to 4.5 min.", "r²SCAN relaxation (16 atoms, 120 k-points, 6 steps): 29 s on 16 vCPUs (AMD EPYC).", "r²SCAN single point with band energies (16 atoms, 180 k-points, bands at 150 k-points): 39 s on 16 vCPUs (AMD EPYC).", "Together these used 1.7 vCPU-hours."]}}